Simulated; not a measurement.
{"formula": "KSb2Se4", "space_group": "P-1", "property": "effective masses", "method": {"name": "r²SCAN+rVV10 without spin–orbit coupling or phonons, as the bare bands' conductivity masses, averaged over each edge's carriers at 300 K", "program": "The DFT code and BoltzTraP2 26.3.1", "known_error": "In our tests against HSE06 with spin–orbit coupling, r²SCAN's mean masses were 8% off for the electrons of 12 semiconductors and 13% off for the holes of nine, which were mostly too light."}, "notes": ["A carrier's mass is the harmonic mean over directions.", "The distance to the next band is the least at one k-point, among the states within 0.1 eV of the edge.", "Coordinates of k are in the reciprocal axes of the conventional cell.", "The remaining notes are on the crystal's structure and ground state.", "The gap in r²SCAN+rVV10 is typically 20 to 30% too narrow, by our tests."], "values": {"electron_mass_mₑ": 0.63, "electron_masses_by_direction_mₑ": {"at 18° from a": 0.3, "at 25° from b": 1.2, "at 13° from [1−11]": 1.9}, "electron_density_of_states_mass_mₑ": 1.9, "effective_density_of_conduction_states_at_300_K_per_cm3": 6.4e+19, "conduction_bottom_at": "zone-boundary point k = (0.5, 0.5, 0)", "distance_to_the_next_conduction_band_eV": 0.11, "hole_mass_mₑ": 0.92, "hole_masses_by_direction_mₑ": {"at 20° from a": 0.59, "at 19° from the normal to the ac plane": 1.0, "at 4° from c": 1.7}, "hole_density_of_states_mass_mₑ": 1.5, "effective_density_of_valence_states_at_300_K_per_cm3": 4.5e+19, "valence_top_at": "near k = (0, 0.07, 0.33)", "distance_to_the_next_valence_band_eV": 0.27}, "structure": {"cell": {"a": 6.476, "b": 7.001, "c": 9.464, "alpha": 81.12, "beta": 84.72, "gamma": 74.46}, "sites": [["K", "2i", 0.1849, 0.1874, 0.0637], ["Sb", "2i", 0.1579, 0.1855, 0.5484], ["Sb", "2i", 0.4398, 0.6002, 0.6686], ["Se", "2i", 0.0852, 0.4913, 0.7211], ["Se", "2i", 0.2207, 0.8558, 0.3777], ["Se", "2i", 0.3182, 0.9348, 0.7786], ["Se", "2i", 0.392, 0.5988, 0.086]], "relaxed_in": "r²SCAN+rVV10", "starting_structure": "a calculated one from the Materials Project"}, "ground_state": {"method": "r²SCAN+rVV10", "program": "dft", "energy_above_hull_meV_per_atom": 0, "magnetic_order": "none"}, "run_times": {"this_property": ["r²SCAN+rVV10 single point with band energies, 5 runs (14 atoms, 32 k-points): from 17 s (bands at 71 k-points) to 45 s (bands at 320 k-points) on 16 vCPUs (AMD EPYC), summing to 2.8 min.", "r²SCAN+rVV10 single point with band energies (14 atoms, 32 k-points, bands at 1 k-point): 16 s on 4 vCPUs (AMD EPYC).", "BoltzTraP2, band interpolation and Boltzmann transport (14 atoms, 5 bands, 586 irreducible k-points): 7 s on 4 vCPUs (AMD EPYC).", "Together these used 47 vCPU-minutes."]}}